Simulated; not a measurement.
{"formula": "In2GeSe", "space_group": "I-42d", "property": "point defect", "of": {"defect": "Ge vacancy"}, "method": {"name": "r²SCAN+rVV10 supercell at one k-point, searched from several starting structures in PBEsol, corrected for its size, and set against HSE06's band edges", "program": "VASP 6.6.1, with our DFT code for the band edges and the permittivity, and pydefect 0.10.1 for the correction", "known_error": "Seven anion vacancies' levels were 0.6 eV from measured ones on average; formation energies were 0.5 eV off for Schottky and Frenkel pairs, nearly all in halides, and a like calculation of neutral oxygen vacancies was 0.8 eV off."}, "caution": "Some of these results are doubtful; see the notes after them.", "structure": {"cell": {"a": 6.122, "c": 12.458}, "sites": [["In", "8d", 0.2283, 0.25, 0.125], ["Ge", "4a", 0, 0, 0], ["Se", "4b", 0, 0, 0.5]], "relaxed_in": "r²SCAN+rVV10", "starting_structure": "a calculated one from the Alexandria database"}, "values": {"host_band_gap_eV": 0.49, "stable_charges": [2, 0], "further_charges_may_be_stable": true, "transition_levels": [{"charges": "+2/0", "above_valence_band_eV": 0.36, "below_conduction_band_eV": 0.13}], "formation_energy_with_fermi_level_at_valence_band_top_eV": {"+2": 1.02, "+1": 1.38, "0": 1.74, "-1": 2.37, "-2": 3.2}, "formation_energy_with_fermi_level_in_mid_gap_eV": 1.51, "growth_for_these_energies": {"favours_the_defect": "most", "chemical_potentials_from_elements_at_0_K_eV": {"Ge": 0.0}, "in_equilibrium_with": ["the phases into which the crystal would decompose, in its place", "elemental Ge"]}}, "ground_state": {"method": "r²SCAN+rVV10", "program": "our DFT code", "energy_above_hull_meV_per_atom": 15, "magnetic_order": "none"}, "notes_on_the_results": {"notes": ["Charges from +4 to −4 were calculated, in a supercell of 48 atoms whose images lie 11.5 Å apart. There, at one mean-value k-point, away from Γ, VASP relaxed 24 defect structures with PBEsol, and then, with r²SCAN+rVV10, the best at each charge that the defect held. A relaxation stops, often at its first step in the second functional, once it is predicted to gain under 4 meV more in the first or 8 meV in the second, and that gain is counted. One that runs out of steps may have up to 50 meV left. The size correction (after Kumagai and Oba) uses a static permittivity of 15.5 to 17.1 by axis, from our DFT code's perturbation theory with r²SCAN. That functional gives this crystal a direct gap of only 0.24 eV, so the permittivity is a rough one, from a coarse k-mesh that avoids the points of high symmetry.", "Aligned by the mean electrostatic potential, HSE06's valence-band top lies 0.12 eV below r²SCAN+rVV10's, and its conduction-band bottom 0.15 eV above r²SCAN+rVV10's, whose gap is 0.21 eV with the supercell's settings. Unless it is said below, a deep level stays put while those edges move, so its depth changes by that edge's shift.", "The level (+2/0) takes more than one electron at once, but there the charge +1 lies 0.00 eV higher, so near that a negative U isn't shown. No negative state was found to be stable in the gap (though the crossing (0/−1) lies only 0.15 eV inside the conduction band).", "At a charge of +2, its 4 nearest In (at first 2.59 Å away) move by up to 0.7 Å outwards and 0.6 Å inwards. At a charge of 0, its 4 nearest In (at first 2.59 Å away) move by 0.2 to 0.4 Å inwards.", "At a charge of −2 it or the atoms near it can rearrange, but the best such structure that was found misses being stable by 0.49 eV where it comes nearest: its 4 nearest In (at first 2.59 Å away) move about 0.5 Å inwards.", "These energies put the crystal 15 meV per atom above its competing phases of other formulas, which is within the functional's error, so it is taken as level with them, which narrows the chemical potentials' range or fixes them.", "With the Fermi level at the valence-band top, Se on Ge's site and a distant vacancy of Se together cost 0.7 eV less, so there this vacancy may turn into such a pair.", "With the Fermi level at the valence-band top, the formation energy is 4.59 eV at a charge of −3 and 5.94 eV at −4. By these runs those charges are never stable, and in a larger cell the defect may not keep them.", "The remaining notes are on the crystal's structure and ground state.", "In r²SCAN+rVV10, a gap as narrow as this crystal's is often half the real one, or less."]}, "run_times": {"this_property": ["Our DFT code, r²SCAN single point, 2 runs (8 atoms): 6 s (36 k-points) and 12 s (200 k-points) on 4 vCPUs (AMD EPYC).", "Our DFT code, r²SCAN single point with band energies, 4 runs (8 atoms): from 7 s (75 k-points, bands at 4 k-points) to 19 s (5×5×5 k-mesh, bands at 70 k-points) on 4 vCPUs, summing to 47 s.", "Our DFT code, HSE06 single point with band energies, 2 runs (8 atoms, 75 k-points): 56 s (bands at 1 k-point) and 68 s (bands at 3 k-points) on 16 vCPUs (AMD EPYC).", "Our DFT code, r²SCAN DFPT permittivity and Born charges with their ground state (8 atoms, 32 k-points): 7.5 min on 4 vCPUs (Intel Xeon 6975P-C).", "Our DFT code, r²SCAN DFPT Γ-point phonons with their ground state (8 atoms, 32 k-points): 12 min on 4 vCPUs (Intel Xeon 6975P-C).", "pydefect, finite-size charge corrections, 27 runs: 2 to 3 s each on 4 vCPUs (AMD EPYC), summing to 60 s.", "Its runs, timed or not, include those on the perfect crystal, and any on an element, but not those behind its hull of competing phases."]}}